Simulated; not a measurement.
{"formula": "Sr2(O2)F2", "space_group": "C2/m", "property": "surface energy and band edges", "of": {"face": "(1 1 0)", "termination": "SrF, with O at 0.51 Å beneath it as cut"}, "method": {"name": "r²SCAN on a slab, with HSE06 for the band edges that are marked so", "program": "dft", "known_error": "In our tests on ten faces, ionisation energies were on average 0.4 eV off in HSE06 and 0.8 in r²SCAN, and up to 1.1 and 1.7 too low (MgO), and seven faces' affinities 0.3 and 0.4 eV off on average, and up to 0.9 and 1.2; the surface energy is untested."}, "notes": ["The cut breaks 15.7 Sr–F (2.52 to 2.56 Å) and 7.8 Sr–O (2.55 Å) bonds per nm², for the two new faces together.", "The slab is bare and stoichiometric. A learned potential (PET-OMat) chose its cut and starting positions, from which r²SCAN relaxed it, with its middle held. A reconstruction may have been missed.", "The remaining notes are on the crystal's structure and ground state.", "The gap in r²SCAN is typically 20 to 30% too narrow, by our tests."], "caution": "Some of these results are doubtful; see the notes after them.", "values": {"surface_energy_J_per_m2": 0.75, "ionisation_energy_eV": 5.49, "electron_affinity_eV": 1.99, "ionisation_energy_hse06_eV": 6.39, "electron_affinity_hse06_eV": 1.36, "gap_at_face_eV": 3.5, "tensile_surface_stress_averaged_over_directions_N_per_m": 1.5, "outer_atoms_move_out_from_slab_middle_A": {"Sr": -0.14, "F": 0.64}}, "structure": {"cell": {"a": 6.43, "b": 4.43, "c": 6.546, "beta": 93.71}, "sites": [["Sr", "4i", 0.1983, 0, 0.7594], ["O", "4g", 0, 0.3318, 0], ["F", "4i", 0.1845, 0, 0.3753]], "relaxed_in": "r²SCAN", "starting_structure": "a calculated one from the Open Quantum Materials Database", "slab": {"atoms": 36, "thickness_A": 21.9, "surface_cell": {"a": 3.9, "b": 6.55, "gamma": 93.1}}}, "ground_state": {"method": "r²SCAN", "program": "dft", "energy_above_hull_meV_per_atom": 22, "magnetic_order": "none"}, "notes_on_the_results": {"notes": ["Relaxing forms new Sr–F bonds of 2.32 Å in place of severed ones.", "It moves F atoms by up to 2.5 Å, so the values are of a face that has rearranged, and may no longer end as it was cut."]}, "run_times": {"this_property": ["The learned potential PET-OMat, first guess at the structure, which DFT may not use (6 atoms): 8 s on 4 vCPUs (Intel Xeon).", "The learned potential PET-OMat, screening and relaxations of candidate slabs, 3 runs (at most 128 atoms): from 30 s (1 face) to 3.0 min (13 faces) on 16 vCPUs, summing to 4.2 min.", "r²SCAN relaxation in a fixed cell (12 atoms, 25 k-points, cell with vacuum, 4 steps): 22 s on 4 vCPUs (Intel Xeon Platinum 8259CL).", "r²SCAN relaxation in a fixed cell, 5 runs (cell with vacuum): from 8 s (18 atoms, 25 k-points, 2 steps) to 20 s (36 atoms, 15 k-points, 4 steps) on 16 vCPUs (AMD EPYC), summing to 71 s.", "r²SCAN single point, 8 runs: from 7 s (6 atoms, 144 k-points) to 41 s (30 atoms, 8 k-points, cell with vacuum) on 4 vCPUs (Intel Xeon), summing to 2.6 min.", "r²SCAN single point, 4 runs (cell with vacuum): from 11 s (30 atoms, 18 k-points) to 19 s (36 atoms, 24 k-points) on 16 vCPUs (AMD EPYC), summing to 61 s.", "r²SCAN single point with band energies, 3 runs (cell with vacuum): from 9 s (18 atoms, 36 k-points, bands at 34 k-points) to 44 s (42 atoms, 18 k-points, bands at 35 k-points) on 16 vCPUs (AMD EPYC), summing to 83 s.", "r²SCAN single point with band energies, 2 runs (6 atoms, bands at 1 k-point): 6 s (63 k-points) and 7 s (108 k-points) on 4 vCPUs (Intel Xeon).", "HSE06 single point with band energies (6 atoms, 63 k-points, bands at 5 k-points): 9 s on 16 vCPUs (AMD EPYC).", "HSE06 single point, 3 runs (cell with vacuum): from 13 s (12 atoms, 16 k-points) to 48 s (30 atoms, 8 k-points) on 16 vCPUs, summing to 86 s.", "Together these used 2.7 vCPU-hours.", "These runs were for 3 cuts of its faces together."]}}